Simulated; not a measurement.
{"formula": "Bi4V2O11", "space_group": "Cm", "property": "Seebeck coefficient against doping and temperature", "of": {"carriers": "electrons"}, "method": {"name": "Boltzmann equation at a constant relaxation time, on r²SCAN's bands with spin–orbit coupling", "program": "The DFT code and BoltzTraP2 26.3.1", "known_error": "In our only tests with gaps over 1 eV in r²SCAN, on three oxides and TiCoSb, whose gaps reach 2.2 eV, it fell short of all 14 measured coefficients, typically by a third."}, "notes": ["BoltzTraP2 interpolated the bands from 196 k-points that symmetry leaves distinct, and misses further points near the edges by about 2 meV.", "Each mass is that of one parabolic band with as many electrons and the same conductivity or Seebeck coefficient.", "The values without an axis are for grains of all orientations side by side. In so low a symmetry the axes are the conductivity's principal ones, which are found anew at each doping and temperature.", "While one sign of carrier conducts, the coefficient depends on how the relaxation time changes with energy, and not on its length. The second set of values has scattering in proportion to the density of states, which in doped crystals missed measurements by more, nearly always falling short, and sometimes had the wrong sign.", "The highest power factor is sought among the dopings of 10¹⁷ to 10²¹ per cm³ that give the coefficient the carriers' own sign, and leave the Fermi level within 0.5 eV of the gap.", "Doping only moves the Fermi level in the static crystal's bands, which is crude at 10²¹ per cm³. Phonon drag and polarons are left out, and whether the crystal can be so doped or so heated isn't calculated.", "The remaining notes are on the crystal's structure and ground state.", "With spin–orbit coupling a gap in r²SCAN is usually too narrow, so it needn't be nearer the real one than the gap without."], "caution": "The crystal's structure or ground state is in some doubt; see the notes after the results.", "structure": {"cell": {"a": 6.054, "b": 14.491, "c": 5.967, "beta": 101.22}, "sites": [["Bi", "4b", 0, 0.1653, 0], ["Bi", "4b", -0.0071, 0.3308, 0.5028], ["V", "2a", 0.4486, 0, 1.0067], ["V", "2a", 0.9811, 0, 0.5337], ["O", "2a", 0.0846, 0, 0.2999], ["O", "2a", 0.2053, 0, 0.7801], ["O", "2a", 0.6775, 0, 0.899], ["O", "4b", 0.2113, 0.2482, 0.8309], ["O", "4b", 0.1438, 0.234, 0.3171], ["O", "4b", 0.3372, 0.3993, 0.5449], ["O", "4b", 0.4376, 0.0995, 0.1566]], "relaxed_in": "r²SCAN", "starting_structure": "a calculated one from the Materials Project"}, "values": {"net_doping_per_cm3": [1e+18, 1e+19, 1e+20, 1e+21], "seebeck_coefficient_microvolt_per_K": {"300 K": [-562, -365, -184, -65], "600 K": [-676, -479, -286, -120], "900 K": [-738, -540, -343, -160]}, "seebeck_coefficient_with_scattering_by_density_of_states_microvolt_per_K": {"300 K": [-490, -293, -110, 11], "600 K": [-591, -393, -199, -37], "900 K": [-656, -458, -262, -84]}, "seebeck_coefficient_by_axis_microvolt_per_K": {"best conducting": {"300 K": [-558, -361, -179, -66], "600 K": [-682, -485, -292, -133], "900 K": [-750, -551, -356, -176]}, "second": {"300 K": [-563, -367, -186, -56], "600 K": [-666, -468, -274, -106], "900 K": [-723, -525, -328, -158]}, "third": {"300 K": [-565, -369, -187, -72], "600 K": [-682, -484, -290, -120], "900 K": [-740, -541, -344, -144]}}, "conductivity_over_relaxation_time_1e18_per_ohm_m_s": {"300 K": [0.015, 0.15, 1.4, 8.0], "600 K": [0.0095, 0.094, 0.9, 6.3], "900 K": [0.0065, 0.065, 0.63, 5.1]}, "conductivity_over_relaxation_time_by_axis_1e18_per_ohm_m_s": {"best conducting": {"300 K": [0.016, 0.16, 1.5, 8.5], "600 K": [0.0099, 0.099, 0.94, 6.9], "900 K": [0.0071, 0.071, 0.69, 5.8]}, "second": {"300 K": [0.015, 0.15, 1.4, 8.0], "600 K": [0.0097, 0.096, 0.91, 6.0], "900 K": [0.0063, 0.062, 0.6, 4.8]}, "third": {"300 K": [0.014, 0.13, 1.3, 7.5], "600 K": [0.0088, 0.087, 0.83, 6.0], "900 K": [0.0061, 0.061, 0.59, 4.6]}}, "fermi_level_above_the_conduction_band_bottom_eV": {"300 K": [-0.1, -0.04, 0.03, 0.14], "600 K": [-0.29, -0.17, -0.04, 0.11], "900 K": [-0.5, -0.32, -0.14, 0.06]}, "conductivity_mass_in_electron_masses": {"300 K": [1.9, 1.9, 2.0, 3.5], "600 K": [3.0, 3.0, 3.1, 4.4], "900 K": [4.3, 4.4, 4.5, 5.6]}, "seebeck_mass_in_electron_masses": {"300 K": [1.7, 1.7, 1.8, 2.2], "600 K": [2.1, 2.1, 2.1, 2.3], "900 K": [2.2, 2.2, 2.2, 2.2]}, "highest_power_factor_over_relaxation_time_1e10_W_per_m_K2_s": {"300 K": 5.0, "600 K": 10, "900 K": 13}, "doping_at_that_power_factor_per_cm3": {"300 K": 2e+20, "600 K": 5e+20, "900 K": 8e+20}, "seebeck_coefficient_at_that_power_factor_microvolt_per_K": {"300 K": -138, "600 K": -167, "900 K": -180}, "gap_of_these_bands_eV": 2.57}, "ground_state": {"method": "r²SCAN", "program": "dft", "energy_above_hull_meV_per_atom": 39, "magnetic_order": "none"}, "notes_on_the_results": {"notes": ["The bands have a gap of 2.57 eV, against a gap of 2.79 eV without spin–orbit coupling.", "Within 0.3 eV of their bottom, the conduction bands have minima at a point near k = (0.26, 0.99, 0.25) (2 valleys, in one spin–orbit branch), at a point near k = (0, 0.19, 0) (2 valleys, in one spin–orbit branch, 0.10 eV higher), at the zone-boundary point k = (0, 0, 0.5) (one valley, in one spin–orbit branch, 0.17 eV higher), at a point near k = (0, 0.44, 0) (2 valleys, in one spin–orbit branch, 0.20 eV higher) and further off at other points. Here k is in the reciprocal axes of the conventional cell. Valleys with a barrier of under 15 meV between them count as one. Where the coupling parts the spins, a valley that is named for a point may lie beside it.", "The remaining notes are on the crystal's structure and ground state.", "The crystal's relaxation moved far from the starting structure.", "Such an estimate is often off by about 10 meV per atom. The estimate rests on a structure that a learned potential relaxed, and DFT didn't.", "Another structure of this formula, one from the Materials Project in space group P2_1/c, lies 34 meV per atom below the crystal.", "Without spin–orbit coupling, a wide gap in r²SCAN of an oxide of Bi is typically within about 10% of the measured edge of absorption."]}, "run_times": {"this_property": ["r²SCAN+SOC single point with band energies, 3 runs (17 atoms, 36 k-points): from 15 s (bands at 5 k-points) to 76 s (bands at 178 k-points) on 16 vCPUs (AMD EPYC), summing to 2.2 min.", "BoltzTraP2, band interpolation and Boltzmann transport (17 atoms, 28 bands, 196 irreducible k-points): 10 s on 4 vCPUs (Intel Xeon).", "BoltzTraP2, band interpolation and search for valleys (17 atoms, 28 bands, 196 irreducible k-points): 3 s on 4 vCPUs (Intel Xeon).", "Together these used 36 vCPU-minutes."]}}